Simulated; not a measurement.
{"title": "B(C₂H₅)₃(g) + H* → B(C₂H₅)₂* + C₂H₆(g), at a surface N adatom on H-covered GaN(0001)-2×2 with N adatoms", "sort": "exchange with a surface group", "process": "epitaxy on GaN from the vapour, or its doping, pretreatment or contamination", "equation": "B(C₂H₅)₃(g) + H* → B(C₂H₅)₂* + C₂H₆(g)", "surface": "H-covered GaN(0001)-2×2 with N adatoms: the face that ends in Ga, with one adatom over a hollow and one rest atom in each 2×2 unit. Each dangling bond bears H. The site is a surface N atom. In the equation, * marks a group on the surface.", "molecules": ["triethylborane"], "series": [{"series": "exchange with a surface group, as the reaction changes (crystal: GaN; face: (0001)-2×2 with N adatoms; cover of the other sites: H; at a surface N adatom)", "what_changes": "the reaction", "here": "B(C₂H₅)₃(g) + H* → B(C₂H₅)₂* + C₂H₆(g)"}, {"series": "exchange with a surface group, as the face changes (reaction: B(C₂H₅)₃(g) + H* → B(C₂H₅)₂* + C₂H₆(g); crystal: GaN; cover of the other sites: H)", "what_changes": "the face", "here": "(0001)-2×2 with N adatoms, at a surface N adatom"}, {"series": "exchange with a surface group, as the crystal changes (reaction: B(C₂H₅)₃(g) + H* → B(C₂H₅)₂* + C₂H₆(g); face: (0001)-2×2 with N adatoms; cover of the other sites: H; at a surface N adatom)", "what_changes": "the crystal", "here": "GaN"}], "method": {"slab": "The slab has 8 atomic layers, and was built at the bulk's r²SCAN+rVV10 lattice constants. Its lowest two layers are held, as is the underside's ending of H on three dangling bonds in four and BF₃ on the fourth. The top's reconstruction and cover were chosen, and weren't tested against others. For this record DFT relaxed all but the 45 held atoms of the slab's 126 (Ga₄₈B₃N₅₁H₁₅F₉), in a periodic cell of 11.01 by 11.01 Å at 120° (1.05 nm²) that is 30 Å high.", "dft": "Plane-wave PAW DFT in our DFT code, with a cutoff of 570 eV (around which the plane waves fade out), a 2×2 mesh of k-points shifted from Γ by 0.5 and 0.5 of a step, Gaussian smearing of 0.02 eV and a dipole correction. Each gas is one molecule in a box, at the same cutoff. Structures were converged on r²SCAN+rVV10's own forces, to 0.03 eV/Å unless a doubt says otherwise, by our optimiser, in which a learned potential only chooses the next point. Each energy is then a single point with a search for lower electronic states, magnetic ones included. The values in HSE06-D3(BJ), rev-vdW-DF2, RPBE and ωB97M-V are such single points on r²SCAN+rVV10's structures, and not those methods' own minima or saddles. RPBE has no dispersion term, so can put a state that dispersion binds, as it does a large adsorbed molecule, far too high.", "search": "Paths were searched with the potential PET-MAD (PET-MAD-S 1.6, learned from r²SCAN without spin), with D3(BJ) added. From 1 choice of reacting atoms it relaxed 140 poses with the bonds half made, tried to climb from 22 of them to saddles, and drove the bonds from 10 other starts, and found 24 paths, repeats included. One of the lowest paths was then tried in DFT. Each saddle has a negative curvature in DFT, and was followed down on both sides. A lower path, or another reaction altogether, may exist. Any barrier between the gas and the path's start wasn't searched for in DFT.", "zero_point_terms": "They are harmonic, from the vibrations of 19 atoms at and around the reacting bonds, with all the others held. Each is for r²SCAN+rVV10's own states, and needn't suit a method whose value is between others. None is given for a value whose free molecule isn't wholly among those atoms.", "warnings": "The optimiser's points go through the program's interface for dynamics, which can warn of a trajectory's energy whenever the search jumps to an unrelated structure. A real change of electronic state at a given structure shows against its single point, and is then listed as a doubt."}, "known_errors": ["This sort of step hasn't been checked against measurements. Where 17 of our saddles' energies from the gas were set against experiments, mostly for small molecules on silicon and metals, r²SCAN+rVV10 was off by 0.38 eV on average (70% of their mean size), and too low in 16. On the same structures the error was 0.30 eV (55%) in rev-vdW-DF2, 0.28 eV (51%) in RPBE.", "In 94 random steps of this kind, a second search with two to four times the tries found a path more than 0.1 eV lower, or one with no barrier, in 6, where barriers averaged 1.0 eV. Six slower ones hadn't ended, and neither search can find a mechanism that wasn't among its routes.", "On our structures, mostly of non-metals, VASP's single points repeated 133 of r²SCAN+rVV10's barriers to 0.008 eV on average (1% of their mean size), and 159 reaction energies to 0.012 eV (1%). A finer k-mesh moved such values by under 0.01 eV on average (under 1%), and by 0.17 eV at most.", "Energies are electronic ones, extrapolated to no smearing, with no zero-point, thermal or entropy terms and no spin–orbit coupling. They hold for this slab and coverage, and the slab's size wasn't varied for this case."], "doubts": ["Some of these results are doubtful; see the notes after them."], "reacting_bonds": {"site_and_mechanism": "the molecule's C atom bonds to the surface group's H atom, and the rest of the molecule stays on the surface", "bonds_to_form": ["C128–H125"], "bonds_to_break": ["B127–C128", "N119–H125"], "pairs_that_the_search_drew_together": ["B127–N119"]}, "outcome": "Two saddles were found on the path.", "values": [{"quantity": "barrier", "definition": "The energy of saddle 2 less that of intermediate 1. It's the path's largest rise from a minimum to a later saddle.", "eV": {"r²SCAN+rVV10": 1.6, "HSE06-D3(BJ)": 1.68, "rev-vdW-DF2": 1.43, "RPBE": 1.47, "ωB97M-V": 1.86}, "agreement": "The slab's 4 methods with dispersion span 0.43 eV, or 27% of r²SCAN+rVV10's value.", "zero_point_term_to_add_eV": {"r²SCAN+rVV10": -0.17}}, {"quantity": "saddle's energy from the gas", "definition": "The energy of saddle 1 less that of the reactants apart. It's negative where the saddle lies below the gas's level.", "eV": {"r²SCAN+rVV10": -0.7, "HSE06-D3(BJ)": -0.9, "rev-vdW-DF2": -0.42, "RPBE": 1.04, "ωB97M-V": -0.81}, "agreement": "The slab's 4 methods with dispersion agree on the sign, and span 0.48 eV, or 69% of r²SCAN+rVV10's value. RPBE, without dispersion, has the opposite sign to r²SCAN+rVV10."}, {"quantity": "reverse barrier, out of an earlier well", "definition": "The energy of saddle 1 less that of intermediate 1. It's the largest such rise on the way back from the path's end. Intermediate 1 comes before the step's own change is complete, and from the path's end back to it the largest rise is only 0.86 eV in r²SCAN+rVV10.", "eV": {"r²SCAN+rVV10": 1.78, "HSE06-D3(BJ)": 1.8, "rev-vdW-DF2": 1.69, "RPBE": 1.8, "ωB97M-V": 1.93}, "agreement": "The slab's 4 methods with dispersion span 0.24 eV, or 13% of r²SCAN+rVV10's value.", "zero_point_term_to_add_eV": {"r²SCAN+rVV10": -0.07}}, {"quantity": "adsorption energy", "definition": "The energy of the adsorbed complex less that of the reactants apart. It's negative where the gas binds. The value includes a change of the surface's own, in which Ga10–N119 parted. Only places near the reacting sites were searched.", "eV": {"r²SCAN+rVV10": -1.39, "HSE06-D3(BJ)": -1.63, "rev-vdW-DF2": -1.21, "RPBE": 0.2, "ωB97M-V": -1.52}, "agreement": "The slab's 4 methods with dispersion agree on the sign, and span 0.42 eV, or 30% of r²SCAN+rVV10's value. RPBE, without dispersion, has the opposite sign to r²SCAN+rVV10."}, {"quantity": "reaction energy", "definition": "The energy of the products apart less that of the reactants apart. It's negative where the step releases energy. The surface after was relaxed from this path's end, and may not be in its lowest form.", "eV": {"r²SCAN+rVV10": -1.38, "HSE06-D3(BJ)": -1.5, "rev-vdW-DF2": -1.29, "RPBE": -0.67, "ωB97M-V": -1.46}, "agreement": "The slab's 4 methods with dispersion agree on the sign, and span 0.21 eV, or 15% of r²SCAN+rVV10's value. RPBE, without dispersion, has the same sign as r²SCAN+rVV10."}, {"quantity": "reaction energy before anything leaves", "definition": "The energy of the path's end less that of the reactants apart.", "eV": {"r²SCAN+rVV10": -1.74, "HSE06-D3(BJ)": -1.89, "rev-vdW-DF2": -1.58, "RPBE": -0.39, "ωB97M-V": -1.87}, "agreement": "The slab's 4 methods with dispersion agree on the sign, and span 0.31 eV, or 18% of r²SCAN+rVV10's value. RPBE, without dispersion, has the same sign as r²SCAN+rVV10."}, {"quantity": "desorption energy of what leaves", "definition": "The energy of the products apart less that of the path's end. It includes the surface's relaxation afterwards, and no barrier to it was searched for.", "eV": {"r²SCAN+rVV10": 0.36, "HSE06-D3(BJ)": 0.39, "rev-vdW-DF2": 0.29, "RPBE": -0.28, "ωB97M-V": 0.41}, "agreement": "The slab's 4 methods with dispersion agree on the sign, and span 0.12 eV, or 33% of r²SCAN+rVV10's value. RPBE, without dispersion, has the opposite sign to r²SCAN+rVV10.", "zero_point_term_to_add_eV": {"r²SCAN+rVV10": -0.03}}], "rate_constants": {"about": "log₁₀ of rates in s⁻¹ over one saddle at one site, by harmonic transition-state theory. Each takes its method's energies, and r²SCAN+rVV10's quantum vibrations of the atoms that the zero-point terms cover, with those under 50 cm⁻¹ raised to that. The spread is that of the methods with dispersion. It isn't the whole error, since tunnelling, other paths, anharmonic motion and the other atoms' entropy are left out. None is given where a barrier is too low for the theory, or from a molecule that the method binds by under 3kT. They haven't been checked against measurements, and aren't rates of growth or etching.", "tables": [{"of": "From intermediate 1 over saddle 2.", "rates": [{"celsius": 700, "log10_per_second": {"r²SCAN+rVV10": 5.3, "HSE06-D3(BJ)": 5.0, "rev-vdW-DF2": 6.2, "RPBE": 6.0, "ωB97M-V": 4.0}, "spread_in_decades": 2.2}, {"celsius": 900, "log10_per_second": {"r²SCAN+rVV10": 6.7, "HSE06-D3(BJ)": 6.3, "rev-vdW-DF2": 7.4, "RPBE": 7.2, "ωB97M-V": 5.6}, "spread_in_decades": 1.8}, {"celsius": 1100, "log10_per_second": {"r²SCAN+rVV10": 7.6, "HSE06-D3(BJ)": 7.3, "rev-vdW-DF2": 8.2, "RPBE": 8.1, "ωB97M-V": 6.7}, "spread_in_decades": 1.5}]}, {"of": "Backwards from intermediate 1 over saddle 1.", "rates": [{"celsius": 700, "log10_per_second": {"r²SCAN+rVV10": 4.0, "HSE06-D3(BJ)": 3.9, "rev-vdW-DF2": 4.5, "RPBE": null, "ωB97M-V": 3.3}, "spread_in_decades": 1.2}, {"celsius": 900, "log10_per_second": {"r²SCAN+rVV10": 5.6, "HSE06-D3(BJ)": 5.5, "rev-vdW-DF2": 5.9, "RPBE": null, "ωB97M-V": 5.0}, "spread_in_decades": 0.9}, {"celsius": 1100, "log10_per_second": {"r²SCAN+rVV10": 6.7, "HSE06-D3(BJ)": 6.6, "rev-vdW-DF2": 7.0, "RPBE": null, "ωB97M-V": 6.2}, "spread_in_decades": 0.8}]}]}, "notes": ["Where two minima follow each other on the path, the saddle between them wasn't located. They can differ in conformation or in bonding.", "DFT's first path began with a bond already parted or formed, and the way there raised its top to +0.64 eV from the reactants apart in r²SCAN+rVV10. It then tried the proposed paths that start whole and whose saddles lay below that. This record gives the second path. The first's last energy is -1.38 eV."], "states": {"about": "All of these are r²SCAN+rVV10's, unless a key names another method. An atom's number is its place in the cell, and a bonded neighbour is any atom within about 1.3 times the sum of the covalent radii, which at a saddle can be a mere contact. Energies count from the surface before the step, with any arriving gas far away. An imaginary wavenumber is from DFT's curvature along a direction that the optimiser's model gave, so its size is a lower limit. Stiff vibrations are the harmonic ones above 1300 cm⁻¹, of the atoms around the reacting bonds alone. A slab's gap and edges are those of the whole thin slab at its k-points, surface states and underside included, so they aren't the material's own. Those points omit Γ, so they can overstate even the slab's gap, and serve only to compare states. Where a molecule has no bound empty level, its LUMO is a state of its box. The dipole is the whole cell's, and is positive where its positive end is on top.", "in_order": [{"state": "the surface before the step", "is": "a minimum", "lengths_Å": {"N119–H125": 1.02}, "stiff_vibrations_per_cm": [3511], "bonded_neighbours_Å": {"N119": "H125 1.02, Ga10 2.06, Ga7 2.06, Ga6 2.06", "H125": "N119 1.02"}, "bader_charges_e": {"N119": -1.41, "H125": 0.37}, "gap_eV": {"r²SCAN+rVV10": 2.74, "HSE06-D3(BJ)": 3.58}, "band_edges_from_the_vacuum_eV": {"r²SCAN+rVV10": {"highest_filled": -5.55, "lowest_empty": -2.81}, "HSE06-D3(BJ)": {"highest_filled": -6.02, "lowest_empty": -2.44}}, "dipole_e_Å": 1.57}, {"state": "the arriving gas", "is": "a molecule of BC₆H₁₅", "lengths_Å": {"B127–C128": 1.57}, "bonded_neighbours_Å": {"B127": "C142 1.57, C135 1.57, C128 1.57", "C128": "H133 1.09, H134 1.10, C129 1.54, B127 1.57"}, "bader_charges_e": {"B127": 2.05, "C128": -0.62}, "homo_lumo_gap_eV": {"r²SCAN+rVV10": 5.88, "HSE06-D3(BJ)": 6.75}}, {"state": "the adsorbed complex", "is": "a minimum off the path, the lowest that was found with the gas whole, which may lie at another site", "energy_eV": -1.39, "lengths_Å": {"B127–C128": 1.63, "B127–N119": 1.59, "H147–Ga10": 2.0}, "bonded_neighbours_Å": {"Ga10": "N22 1.92, N20 1.92, N24 1.93, C142 2.46", "N119": "H125 1.02, B127 1.59, Ga6 2.03, Ga7 2.04", "B127": "N119 1.59, C128 1.63, C135 1.64, C142 1.66", "C128": "H134 1.10, H133 1.10, C129 1.53, B127 1.63", "H147": "C142 1.12"}, "bader_charges_e": {"Ga10": 1.62, "N119": -1.51, "B127": 2.04, "C128": -0.49, "H147": -0.1, "sum over the atoms from the gas": 0.02}, "gap_eV": {"r²SCAN+rVV10": 2.39, "HSE06-D3(BJ)": 3.28}, "dipole_e_Å": 1.12, "other_bonds_since_the_reactants": "Ga10–C142 formed, and Ga10–N119 parted"}, {"state": "the path's start", "is": "a minimum", "energy_eV": -0.73, "lengths_Å": {"C128–H125": 3.53, "B127–C128": 1.69, "N119–H125": 1.02, "B127–N119": 1.56}, "other_bonds_since_the_reactants": "Ga6–C128 and Ga6–H133 formed, and Ga6–N119 and Ga10–N119 parted"}, {"state": "saddle 1", "is": "a saddle", "energy_eV": -0.7, "lengths_Å": {"C128–H125": 3.58, "B127–C128": 1.8, "N119–H125": 1.02, "B127–N119": 1.54}, "angles_deg": {"B127–C128–H125": 26, "N119–H125–C128": 21}, "imaginary_wavenumber_per_cm": 361, "bonded_neighbours_Å": {"N119": "H125 1.02, B127 1.54, Ga7 1.84", "H125": "N119 1.02", "B127": "N119 1.54, C142 1.62, C135 1.64, C128 1.80", "C128": "H134 1.09, H133 1.09, C129 1.51, B127 1.80, Ga6 2.20"}, "bader_charges_e": {"N119": -1.62, "H125": 0.33, "B127": 2.04, "C128": -0.58}, "gap_eV": {"r²SCAN+rVV10": 1.32, "HSE06-D3(BJ)": 2.19}, "dipole_e_Å": 1.05, "other_bonds_since_the_reactants": "Ga6–C128 formed, and Ga6–N119 and Ga10–N119 parted"}, {"state": "intermediate 1", "is": "a minimum", "energy_eV": -2.48, "lengths_Å": {"C128–H125": 4.23, "B127–C128": 3.76, "N119–H125": 1.02, "B127–N119": 1.41}, "bonded_neighbours_Å": {"N119": "H125 1.02, B127 1.41, Ga7 1.90", "H125": "N119 1.02", "B127": "N119 1.41, C135 1.59, C142 1.60", "C128": "H134 1.09, H133 1.09, C129 1.53, Ga6 1.99"}, "bader_charges_e": {"N119": -1.68, "H125": 0.33, "B127": 2.12, "C128": -0.36}, "gap_eV": {"r²SCAN+rVV10": 3.0, "HSE06-D3(BJ)": 3.87}, "dipole_e_Å": 1.43, "other_bonds_since_the_reactants": "Ga6–C128 formed, and Ga6–N119 and Ga10–N119 parted"}, {"state": "intermediate 2", "is": "a minimum", "energy_eV": -2.13, "lengths_Å": {"C128–H125": 2.41, "B127–C128": 4.47, "N119–H125": 1.02, "B127–N119": 1.55}, "other_bonds_since_the_reactants": "Ga6–C128 and H124–B127 formed, and Ga6–N119 parted"}, {"state": "saddle 2", "is": "a saddle", "energy_eV": -0.88, "lengths_Å": {"C128–H125": 1.33, "B127–C128": 3.37, "N119–H125": 1.45, "B127–N119": 1.42}, "angles_deg": {"B127–C128–H125": 32, "N119–H125–C128": 164}, "imaginary_wavenumber_per_cm": 1179, "bonded_neighbours_Å": {"N119": "B127 1.42, Ga10 2.02, Ga7 2.03", "H125": "C128 1.33", "B127": "N119 1.42, C135 1.59, C142 1.60", "C128": "H133 1.10, H134 1.10, H125 1.33, C129 1.52, Ga6 2.25"}, "bader_charges_e": {"N119": -1.8, "H125": 0.33, "B127": 2.11, "C128": -0.38}, "gap_eV": {"r²SCAN+rVV10": 2.87, "HSE06-D3(BJ)": 3.73}, "dipole_e_Å": 1.56, "other_bonds_since_the_reactants": "Ga6–C128 formed, and Ga6–N119 parted"}, {"state": "the path's end", "is": "a minimum", "energy_eV": -1.74, "lengths_Å": {"C128–H125": 1.09, "B127–C128": 4.32, "N119–H125": 4.08, "B127–N119": 1.43}, "bonded_neighbours_Å": {"N119": "B127 1.43, Ga10 2.03, Ga7 2.12, Ga6 2.15", "H125": "C128 1.09", "B127": "N119 1.43, C135 1.59, C142 1.59", "C128": "H133 1.09, H125 1.09, H134 1.09, C129 1.52"}, "bader_charges_e": {"N119": -1.82, "H125": -0.03, "B127": 2.12, "C128": 0.04}, "gap_eV": {"r²SCAN+rVV10": 2.8, "HSE06-D3(BJ)": 3.67}, "dipole_e_Å": 1.57}, {"state": "the surface after the step", "is": "a minimum", "lengths_Å": {"B127–N119": 1.43}, "stiff_vibrations_per_cm": [1420, 1462, 2975, 2994, 3005, 3039], "bonded_neighbours_Å": {"N119": "B127 1.43, Ga10 2.03, Ga7 2.12, Ga6 2.14", "B127": "N119 1.43, C135 1.59, C142 1.59"}, "bader_charges_e": {"N119": -1.82, "B127": 2.12}, "gap_eV": {"r²SCAN+rVV10": 2.75, "HSE06-D3(BJ)": 3.62}, "band_edges_from_the_vacuum_eV": {"r²SCAN+rVV10": {"highest_filled": -5.62, "lowest_empty": -2.87}, "HSE06-D3(BJ)": {"highest_filled": -6.13, "lowest_empty": -2.51}}, "dipole_e_Å": 1.51}, {"state": "the leaving gas", "is": "a molecule of C₂H₆", "lengths_Å": {"C128–H125": 1.09}, "bonded_neighbours_Å": {"H125": "C128 1.09", "C128": "H133 1.09, H125 1.09, H134 1.09, C129 1.52"}, "bader_charges_e": {"H125": -0.02, "C128": 0.06}, "homo_lumo_gap_eV": {"r²SCAN+rVV10": 8.37, "HSE06-D3(BJ)": 8.77}}]}, "structures": {"about": "Positions in Å of the reacting groups and the atoms that hold them, with the vacuum along +z. The slab is periodic in its plane, so two bonded atoms may be printed a cell apart. The minima and saddles are r²SCAN+rVV10's.", "the path's start": "Ga6 3.65 3.13 16.36; Ga7 0.91 4.73 16.61; Ga10 3.65 6.39 16.26; N119 1.06 4.68 18.43; H125 0.36 5.26 18.87; B127 2.17 4.31 19.47; C128 3.30 3.31 18.70; C129 4.38 2.64 19.54; H130 4.94 3.38 20.11; H131 3.91 1.97 20.26; H132 5.10 2.05 18.96; H133 3.76 4.08 18.04; H134 2.64 2.58 18.21; C135 2.95 5.66 20.01; C136 3.64 6.49 18.93; H137 3.98 7.49 19.23; H138 4.52 5.97 18.53; H139 2.86 6.67 18.16; H140 2.22 6.30 20.51; H141 3.70 5.40 20.77; C142 1.54 3.46 20.72; C143 0.33 4.13 21.38; H144 -0.06 3.55 22.22; H145 0.58 5.12 21.76; H146 -0.49 4.25 20.67; H147 1.23 2.47 20.37; H148 2.30 3.29 21.49", "saddle 1": "Ga6 3.65 3.13 16.43; Ga7 0.91 4.73 16.60; Ga10 3.66 6.39 16.22; N119 1.03 4.69 18.43; H125 0.30 5.26 18.86; B127 2.10 4.35 19.49; C128 3.31 3.35 18.60; C129 4.42 2.74 19.44; H130 4.90 3.50 20.05; H131 3.99 2.00 20.11; H132 5.21 2.24 18.87; H133 3.53 4.28 18.08; H134 2.50 2.70 18.27; C135 2.90 5.67 20.05; C136 3.60 6.52 18.99; H137 3.95 7.50 19.32; H138 4.49 6.00 18.59; H139 2.85 6.72 18.19; H140 2.15 6.31 20.54; H141 3.62 5.41 20.82; C142 1.53 3.42 20.69; C143 0.34 4.05 21.42; H144 -0.05 3.41 22.22; H145 0.60 5.01 21.88; H146 -0.49 4.23 20.72; H147 1.22 2.45 20.29; H148 2.31 3.21 21.43", "saddle 2": "Ga6 3.68 3.13 16.41; Ga7 1.07 4.85 16.48; Ga10 3.52 6.27 16.51; N119 2.41 5.35 17.92; H125 3.05 4.06 18.13; B127 1.95 5.88 19.15; C128 3.46 2.90 18.64; C129 4.68 3.13 19.51; H130 4.67 2.48 20.39; H131 5.62 2.95 18.98; H132 4.72 4.17 19.86; H133 2.54 2.94 19.23; H134 3.44 1.86 18.29; C135 2.86 6.78 20.10; C136 4.17 7.32 19.53; H137 4.78 7.82 20.29; H138 4.78 6.52 19.09; H139 3.98 8.06 18.75; H140 2.25 7.62 20.47; H141 3.06 6.18 21.00; C142 0.52 5.42 19.70; C143 -0.18 6.33 20.70; H144 -1.15 5.94 21.00; H145 0.42 6.46 21.61; H146 -0.33 7.33 20.28; H147 -0.15 5.23 18.85; H148 0.66 4.42 20.15", "the path's end": "Ga6 3.59 3.33 16.43; Ga7 1.09 4.77 16.43; Ga10 3.59 6.23 16.47; N119 2.77 4.85 17.72; H125 3.50 1.07 19.09; B127 2.67 4.83 19.14; C128 4.45 0.92 19.61; C129 5.14 2.25 19.91; H130 6.10 2.10 20.41; H131 5.34 2.82 19.00; H132 4.52 2.88 20.55; H133 4.23 0.38 20.53; H134 5.08 0.27 19.00; C135 3.38 5.91 20.07; C136 4.13 7.06 19.42; H137 4.58 7.74 20.15; H138 4.94 6.70 18.78; H139 3.45 7.67 18.80; H140 2.62 6.30 20.76; H141 4.07 5.35 20.73; C142 1.76 3.77 19.89; C143 0.27 4.09 19.72; H144 -0.37 3.40 20.28; H145 0.03 5.11 20.04; H146 -0.04 4.00 18.67; H147 1.93 2.75 19.51; H148 1.99 3.74 20.97"}, "notes_on_the_results": {"doubts": ["The path's start lies 0.66 eV above the adsorbed complex. No path up to it was converged, so a higher saddle may lie there. Or a much easier way may start from that complex.", "The barrier counts from a well 1.09 eV below the whole adsorbed gas, in which a ligand has passed to the surface (Ga6–C128 formed). It isn't that of a direct exchange."]}, "run_times": ["relaxations with the learned potential PET-MAD and D3(BJ) (126 atoms): 47 s on 8 vCPUs (AMD EPYC).", "search for the step's paths with the learned potential PET-MAD and D3(BJ) (148 atoms): 4,681 s on 16 vCPUs (AMD EPYC).", "r²SCAN+rVV10 relaxation in our DFT code, with the learned potential PET-MAD choosing the steps, 6 runs (126 to 148 atoms): 75 to 124 s each on 16 vCPUs (AMD EPYC).", "r²SCAN+rVV10 single point in our DFT code, with a search for lower electronic states, 17 runs (126 to 148 atoms): 132 to 482 s each on 16 vCPUs (AMD EPYC, Intel Xeon).", "r²SCAN+rVV10 relaxation of a molecule in our DFT code, with the learned potential PET-MAD choosing the steps, 3 runs (8 to 22 atoms): 21 to 60 s each on 8 vCPUs (AMD EPYC, Intel Xeon).", "r²SCAN+rVV10 single point of a molecule in our DFT code, with a search for lower electronic states, 3 runs (8 to 22 atoms): 22 to 70 s each on 8 vCPUs (AMD EPYC, Intel Xeon).", "r²SCAN+rVV10 search for saddles and their ends in our DFT code, with the learned potential PET-MAD choosing the steps, 4 runs (148 atoms): 1,339 to 6,148 s each on 16 vCPUs (AMD EPYC).", "rev-vdW-DF2 single point of a molecule in our DFT code, with a search for lower electronic states, 3 runs (8 to 22 atoms): 15 to 51 s each on 8 vCPUs (AMD EPYC, Intel Xeon).", "RPBE single point of a molecule in our DFT code, with a search for lower electronic states, 3 runs (8 to 22 atoms): 7 to 29 s each on 8 vCPUs (AMD EPYC, Intel Xeon).", "HSE06-D3(BJ) single point of a molecule in our DFT code, with a search for lower electronic states, 3 runs (8 to 22 atoms): 17 to 67 s each on 8 vCPUs (AMD EPYC, Intel Xeon).", "ωB97M-V single point of a molecule in our DFT code, with a search for lower electronic states, 3 runs (8 to 22 atoms): 36 to 153 s each on 8 vCPUs (AMD EPYC, Intel Xeon).", "rev-vdW-DF2 single point in our DFT code, with a search for lower electronic states (126 atoms): 107 s on 16 vCPUs (AMD EPYC).", "RPBE single point in our DFT code, with a search for lower electronic states (126 atoms): 88 s on 16 vCPUs (AMD EPYC).", "HSE06-D3(BJ) single point in our DFT code, with a search for lower electronic states (126 atoms): 34 s on one H200.", "ωB97M-V single point in our DFT code, with a search for lower electronic states (126 atoms): 74 s on one H200.", "rev-vdW-DF2 single points on 6 structures in our DFT code, with a search for lower electronic states, 2 runs (148 atoms): 1,089 to 1,247 s each on 16 vCPUs (AMD EPYC, Intel Xeon).", "RPBE single points on 6 structures in our DFT code, with a search for lower electronic states, 2 runs (148 atoms): 827 to 893 s each on 16 vCPUs (AMD EPYC).", "HSE06-D3(BJ) single points on 6 structures in our DFT code, with a search for lower electronic states, 2 runs (148 atoms): 148 to 153 s each on one H200.", "ωB97M-V single points on 6 structures in our DFT code, with a search for lower electronic states, 2 runs (148 atoms): 440 to 448 s each on one H200.", "r²SCAN+rVV10 force constants by finite differences in our DFT code, 12 runs (126 to 148 atoms): 429 to 5,849 s each on 16 vCPUs (AMD EPYC, Intel Xeon).", "r²SCAN+rVV10 force constants by finite differences in our DFT code, 3 runs (8 to 22 atoms): 105 to 631 s each on 8 vCPUs (AMD EPYC, Intel Xeon)."]}